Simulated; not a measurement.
{"formula": "KMo2O2Cl7", "space_group": "C2/c", "property": "surface energy and band edges", "of": {"face": "(1 1 0)", "termination": "O (out of OCl), with Cl (out of OCl) at 1.36 Å and Mo at 1.61 Å beneath it as cut"}, "method": {"name": "r²SCAN+U+rVV10 (U = 2.7 eV on Mo) on a slab", "program": "dft", "known_error": "Magnets with a gap are untested, and on ten faces of other crystals ionisation energies were on average 0.8 eV too low in r²SCAN and 0.4 eV off in HSE06, and up to 1.7 and 1.1 too low. No slab in those tests had a U."}, "notes": ["The slab was started in the crystal's magnetic order, and no other was tried at the face.", "The moments are sizes, for each element's outermost atoms, however deep those lie. Each is within a sphere whose radius is about 0.4 of its atom's shortest bond, so a change in that bond at the face changes the value by that alone.", "The cut isn't flat, but goes round some atoms.", "The cut breaks 2.6 K–O (2.72 Å) bonds per nm², for the two new faces together.", "In the slab's middle, the orbitals that have a U started from the crystal's own filling. Near its faces they went on from a thinner slab's, which had started from that too. The free atoms were slightly shaken. The outer ions' other fillings weren't searched, and one may lie lower.", "The slab is bare and stoichiometric. A learned potential (PET-OMat) chose its cut and starting positions, from which r²SCAN+U+rVV10 relaxed it, with its middle held. A reconstruction may have been missed.", "The remaining notes are on the crystal's structure and ground state.", "r²SCAN+U+rVV10 can choose the wrong magnetic order, or give one to a crystal that really has none.", "A U can give moments to a compound with one d electron that really has none, as it does the metal SrVO₃, and VO₂, whose ions really pair."], "caution": "The crystal's structure or ground state is in some doubt; see the notes after the results.", "structure": {"cell": {"a": 10.948, "b": 11.439, "c": 10.179, "beta": 110.25}, "sites": [["K", "4e", 0, 0.0842, 0.25], ["Mo", "8f", 0.1167, 0.2592, 0.6621], ["O", "8f", 0.2422, 0.171, 0.2919], ["Cl", "4e", 0, 0.5908, 0.25], ["Cl", "8f", 0.0108, 0.322, 0.4334], ["Cl", "8f", 0.1352, 0.1632, 0.8793], ["Cl", "8f", 0.1621, 0.0791, 0.5815]], "relaxed_in": "r²SCAN+U+rVV10 (U = 2.7 eV on Mo)", "starting_structure": "a calculated one from the Materials Project", "slab": {"atoms": 72, "thickness_A": 22.9, "surface_cell": {"a": 7.92, "b": 10.18, "gamma": 103.8}}}, "values": {"surface_energy_J_per_m2": 0.12, "ionisation_energy_eV": 7.47, "electron_affinity_eV": 4.93, "gap_at_face_eV": 2.55, "tensile_surface_stress_averaged_over_directions_N_per_m": 0.0, "outer_atoms_move_out_from_slab_middle_A": {"O": 0.03}, "moment_within_spheres_of_topmost_atoms_μB": {"Mo": 0.4}, "their_moment_within_spheres_in_the_crystal_μB": {"Mo": 0.4}}, "ground_state": {"method": "r²SCAN+U+rVV10", "program": "dft", "energy_above_hull_meV_per_atom": 7, "magnetic_order": "ferromagnetic", "kind_of_order_is_decided_in_this_method": false}, "notes_on_the_results": {"notes": ["A calculation of the band edges in HSE06 failed.", "The remaining notes are on the crystal's structure and ground state.", "The magnetic order is undecided, since the lowest states are too close to rank with confidence.", "The gap depends on the order: in r²SCAN+U+rVV10 and on the same k-points, another state, with opposed spins and no net moment, has a gap that is 0.10 eV wider.", "The gap in r²SCAN+U+rVV10 may be too narrow, but a U on Mo or W can also open a gap in a crystal that is really a metal."]}, "run_times": {"this_property": ["The learned potential PET-OMat, first guess at the structure, which DFT may not use (24 atoms): 14 s on 4 vCPUs (AMD EPYC).", "The learned potential PET-OMat, screening and relaxations of candidate slabs, 3 runs (at most 96 atoms): from 1.9 min (1 face) to 11 min (13 faces) on 16 vCPUs (AMD EPYC), summing to 16 min.", "r²SCAN+U+rVV10 relaxation in a fixed cell, 11 runs (spin-polarised): from 38 s (24 atoms, 20 k-points, 6 steps) to 4.2 min (72 atoms, 4 k-points, cell with vacuum, 10 steps) on 16 vCPUs, summing to 25 min.", "r²SCAN+U+rVV10 single point, 15 runs (spin-polarised): from 15 s (24 atoms, 20 k-points) to 1.8 min (72 atoms, 9 k-points, cell with vacuum) on 16 vCPUs (AMD EPYC), summing to 12 min.", "r²SCAN+U+rVV10 single point with band energies, 5 runs (spin-polarised): from 9 s (24 atoms, 12 k-points, bands at 1 k-point) to 4.0 min (72 atoms, 6 k-points, bands at 17 k-points, cell with vacuum) on 16 vCPUs (AMD EPYC), summing to 15 min.", "HSE06 single point with band energies (24 atoms, 12 k-points, bands at 2 k-points, spin-polarised): 43 s on 16 vCPUs (AMD EPYC).", "HSE06 single point with band energies (24 atoms, 12 k-points, bands at 2 k-points, spin-polarised): 40 s on 32 vCPUs (AMD EPYC).", "PBEsol+U single point, 2 runs (24 atoms, 9 k-points, spin-polarised): 16 s each on 4 vCPUs (AMD EPYC).", "PBEsol+U search for the lowest filling of the orbitals (24 atoms, 9 k-points, spin-polarised, light settings): 52 s on 4 vCPUs (AMD EPYC).", "HSE06 single point, unfinished, 2 runs (48 atoms, 4 k-points, spin-polarised, cell with vacuum): 5.0 to 13 h each on 16 vCPUs (AMD EPYC).", "HSE06 single point, 2 runs (48 atoms, 4 k-points, spin-polarised, cell with vacuum): 23 to 28 min each on 32 vCPUs (AMD EPYC).", "Together these used 326 vCPU-hours.", "These runs were for 4 cuts of its faces together."]}}